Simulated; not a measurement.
{"formula": "Ce4FeO10", "space_group": "P2/c", "property": "relaxed structure and formation energy", "method": {"name": "r²SCAN+U (U = 1 eV on Ce and 2.5 eV on Fe)", "program": "dft", "known_error": "On oxides and halides of Ce and uranium in our tests, it missed measured formation enthalpies by 0.04 eV per atom on average."}, "notes": ["A learned potential took the relaxation's first steps, and DFT finished it. No distortion of lower symmetry was looked for, except any that an order of spins or orbitals brings, so the crystal may be unstable against one.", "The hull is built from a list of measured and predicted phases of these elements, in the same method. Most of those were relaxed by a learned potential and then loosely by DFT, which in a few left the potential's cell as it was.", "The energies of the metals with a U, and of O₂, F₂ and Cl₂, each have a shift that is fitted to measured formation enthalpies.", "A label such as Ce1 counts that element's sites, in the structure's order.", "The formation energy is relative to Ce's fitted energy, Fe's fitted energy and O₂'s fitted energy.", "Our list of phases has no other structure of this formula, so none was compared.", "Its gap is called direct or indirect in the zone of the magnetic cell, which is twice as large as the crystal's primitive cell and folds its bands.", "In our tests on oxides, the gap in r²SCAN with a U missed measured ones by 0.5 eV on average, and was about as often too wide as too narrow.", "r²SCAN+U can choose the wrong magnetic order, or give one to a crystal that really has none."], "caution": "Some of these results are doubtful; see the notes after them.", "values": {"formation_energy_eV_per_atom": -3.175, "energy_above_hull_meV_per_atom": 124, "band_gap_eV": 1.01, "gap_is_direct": false, "least_direct_gap_eV": 1.05, "density_g_per_cm3": 6.77, "volume_Å3_per_atom": 12.7, "magnetic_order": "antiferromagnetic", "kind_of_order_is_decided_in_this_method": true, "net_moment_μB_per_formula_unit": 0.0, "dimensions_of_bonding": 3, "is_polar": false, "nearest_neighbours_Å": {"Fe–O": 1.98, "Ce–O": 2.34}, "neighbours": {"Ce1 and Ce2": "8 O at 2.34 to 2.37 Å [CeO₈ cube]", "Fe": "8 O at 1.98 to 2.39 Å", "O1": "3 Fe (1 at 2.06, 1 at 2.30 and 1 at 2.39 Å) and 1 Ce at 2.37 Å", "O2": "1 Fe at 1.98 Å and 3 Ce (1 at 2.34 and 2 at 2.35 Å)", "O3, O4 and O5": "4 Ce at 2.35 to 2.37 Å"}, "shortest_distances_of_other_pairs_Å": {"Ce–Fe": 3.44, "Fe–Fe": 3.72, "Ce–Ce": 3.83}, "lowest_mixture_of_other_formulas": [{"formula": "CeO2", "space_group": "Fm-3m", "share_of_atoms": 0.8, "formation_energy_eV_per_atom": -3.768, "structure_is_from": "the Materials Project"}, {"formula": "Fe2O3", "space_group": "R-3c", "share_of_atoms": 0.167, "formation_energy_eV_per_atom": -1.703, "structure_is_from": "the Materials Project"}, {"formula": "O2", "share_of_atoms": 0.033}], "energy_above_that_mixture_meV_per_atom": 124}, "structure": {"cell": {"a": 15.126, "b": 3.827, "c": 6.634, "beta": 97.1}, "sites": [["Ce", "4g", 0.1844, 0.249, 0.1611], ["Ce", "4g", 0.3948, 0.2501, 0.5536], ["Fe", "2e", 0, 0.7212, 0.25], ["O", "4g", 0.0265, 0.2573, 0.1121], ["O", "4g", 0.1313, 0.2493, 0.8122], ["O", "4g", 0.2372, 0.2503, 0.5089], ["O", "4g", 0.3421, 0.2497, 0.2054], ["O", "4g", 0.4475, 0.2501, 0.9018]], "relaxed_in": "r²SCAN+U (U = 1 eV on Ce and 2.5 eV on Fe)", "before_relaxation": {"source": "a calculated one from the Alexandria database", "space_group": "R-3m", "cell": {"a": 3.84, "c": 45.245}, "sites": [["Ce", "6c", 0, 0, 0.2018], ["Ce", "6c", 0, 0, 0.3947], ["Fe", "3a", 0, 0, 0], ["O", "6c", 0, 0, 0.0439], ["O", "6c", 0, 0, 0.1491], ["O", "6c", 0, 0, 0.2544], ["O", "6c", 0, 0, 0.3416], ["O", "6c", 0, 0, 0.4473]]}}, "notes_on_the_results": {"notes": ["The crystal's relaxation began in space group R-3m with 15 atoms in the primitive cell, and didn't keep that symmetry.", "Through its 8 O, Ce1 shares edges with 9 Ce and 3 Fe. Through its 8 O, Ce2 shares edges with 12 Ce. Through its 8 O, Fe shares edges with 6 Ce and 6 Fe.", "Against the structure on which the magnetic orders were first compared, the lowest one's relaxation strains the crystal by up to 1.5% and shifts atoms by up to 0.15 Å.", "Occupations of the f and d shells' natural orbitals, out of 1 for each spin, with U = 1 eV on Ce and 2.5 eV on Fe: Ce2, 0.14, 0.06 × 3, 0.04 × 2, 0.03 in both spins; Ce1, 0.15, 0.07, 0.06 × 2, 0.04, 0.03 × 2 in both spins; Fe, majority 1.00 × 2, 0.99 × 2, 0.98 and minority 0.26 × 2, 0.15, 0.09, 0.08."]}, "run_times": {"relaxation_and_ground_state": ["The learned potential PET-OMat, first guess at the structure, which DFT may not use (15 atoms): 10 s on 4 vCPUs (Intel Xeon).", "r²SCAN+U single point, 9 runs (15 atoms): from 57 s (169 k-points, light settings) to 2.5 min (200 k-points, spin-polarised, light settings) on 4 vCPUs (Intel Xeon), summing to 15 min.", "r²SCAN+U single point, 14 runs (spin-polarised): from 25 s (15 atoms, 512 k-points, light settings) to 21 min (60 atoms, 128 k-points, light settings) on 16 vCPUs, summing to 85 min.", "r²SCAN+U single point (60 atoms, 128 k-points, spin-polarised): 15 min on 32 vCPUs (Intel Xeon).", "r²SCAN+U search for the lowest filling of the orbitals (15 atoms, 16 k-points, spin-polarised, light settings): 28 s on 4 vCPUs (Intel Xeon).", "r²SCAN+U relaxation, 6 runs (spin-polarised): from 52 s (15 atoms, 200 k-points, 7 steps) to 53 min (60 atoms, 60 k-points, 11 steps) on 16 vCPUs, summing to 1.9 h.", "r²SCAN+U single point with band energies, 2 runs (60 atoms, 128 k-points, spin-polarised): 14 min (bands at 44 k-points) and 27 min (bands at 33 k-points) on 16 vCPUs.", "Together these used 73 vCPU-hours."]}}